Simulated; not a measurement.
{"formula": "Ba4Ru3O10", "space_group": "Cmce", "property": "a calculation that gave no result", "of": {"calculation": "the phonons' Boltzmann equation", "settings": {"functional": "r2SCAN", "temperature": 300, "grain": 100}}, "method": {"name": "the phonons' Boltzmann equation, for the crystal as relaxed in r²SCAN", "program": "dft"}, "notes": ["The remaining notes are on the crystal's structure and ground state.", "r²SCAN can choose the wrong magnetic order, or give one to a crystal that really has none."], "caution": "The crystal's structure or ground state is in some doubt; see the notes after the results.", "structure": {"cell": {"a": 5.78, "b": 13.27, "c": 13.106}, "sites": [["Ba", "8f", 0, 0.0352, 0.3619], ["Ba", "8f", 0, 0.2385, 0.1112], ["Ru", "4a", 0, 0, 0], ["Ru", "8f", 0, 0.124, 0.8509], ["O", "8e", 0.25, 0.3777, 0.25], ["O", "8f", 0, 0.0338, 0.1533], ["O", "8f", 0, 0.2319, 0.3535], ["O", "16g", 0.2295, 0.1115, 0.9638]], "relaxed_in": "r²SCAN", "starting_structure": "a calculated one from the Materials Project"}, "ground_state": {"method": "r²SCAN", "program": "dft", "energy_above_hull_meV_per_atom": 0, "magnetic_order": "antiferromagnetic"}, "notes_on_the_results": {"notes": ["The conductivity isn't settled, since in 3 of the 22 pairs of displaced supercells the electrons settled with other magnetic moments than the crystal's at rest.", "The remaining notes are on the crystal's structure and ground state.", "Without a U, the gap in r²SCAN of a compound with moments on an open d shell can be several times too narrow.", "The ground state leaves out spin–orbit coupling, which is strong on Ru, and can change or remove the moments, and with them the order and any gap."]}, "run_times": {"this_calculation": ["Drawing of randomly displaced supercells: 2 s on 4 vCPUs (AMD EPYC).", "r²SCAN single point, 36 runs (spin-polarised): from 3.1 min (102 atoms, 18 k-points) to 12 min (170 atoms, 12 k-points) on 16 vCPUs (AMD EPYC), summing to 3.9 h.", "r²SCAN single point, 12 runs (spin-polarised): from 5.2 min (102 atoms, 48 k-points) to 13 min (170 atoms, 16 k-points) on 32 vCPUs (AMD EPYC), summing to 1.7 h.", "Together these used 116 vCPU-hours."]}}